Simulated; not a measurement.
{"formula": "MoMn2Pd9", "space_group": "P4/mmm", "property": "altermagnetism and spin splitting", "method": {"name": "r²SCAN", "program": "dft", "known_error": "Its classing of a given order agreed with a second analysis for all 137 antiferromagnets in our tests, so it is as sure as the calculated order and structure."}, "notes": ["These values belong to the calculated collinear order, which may well not be the real one, and another order would have others.", "In the calculated order, spins are opposed in all of the Mn–Mn pairs at 3.85 Å and in none at 3.89 Å. The real crystal's pattern can be another.", "The remaining notes are on the crystal's structure and ground state.", "r²SCAN can give a metal moments that are too large, or that the real one lacks, and can choose the wrong order."], "caution": "The crystal's structure or ground state is in some doubt; see the notes after the results.", "values": {"is_altermagnet": false, "largest_spin_moment_within_a_sphere_μB": 4.22}, "structure": {"cell": {"a": 3.888, "c": 11.813}, "sites": [["Mo", "1a", 0, 0, 0], ["Mn", "2g", 0, 0, 0.3373], ["Pd", "1c", 0.5, 0.5, 0], ["Pd", "2e", 0, 0.5, 0.5], ["Pd", "2h", 0.5, 0.5, 0.3306], ["Pd", "4i", 0, 0.5, 0.1615]], "relaxed_in": "r²SCAN", "starting_structure": "a calculated one from the Alexandria database"}, "ground_state": {"method": "r²SCAN", "program": "dft", "energy_above_hull_meV_per_atom": 11, "magnetic_order": "antiferromagnetic", "kind_of_order_is_decided_in_this_method": false}, "notes_on_the_results": {"notes": ["It isn't an altermagnet, since a translation takes one spin's atoms to the other's, which makes the two spins' bands the same at every k-point. None of the orders that were searched is one.", "The remaining notes are on the crystal's structure and ground state.", "The magnetic order is undecided, since the lowest states are too close to rank with confidence."]}}